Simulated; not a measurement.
{"formula": "Ca2InRh3O8", "space_group": "R3m", "property": "relaxed structure and formation energy", "method": {"name": "r²SCAN", "program": "dft", "known_error": "On oxides and halides in our tests, it missed measured formation enthalpies by 0.07 eV per atom and volumes by 1% on average. Its competing phases and elements may have used any of our builds. Put on one zero, their energies agreed within 0.13 meV per atom in nine of ten, but about one magnetic run in fifty ended in another state."}, "notes": ["A learned potential took the relaxation's first steps, and DFT finished it. No distortion of lower symmetry was looked for, except any that an order of spins or orbitals brings, so the crystal may be unstable against one.", "The hull is built from a list of measured and predicted phases of these elements, in the same method. Most of those were relaxed by a learned potential and then loosely by DFT, which in a few left the potential's cell as it was.", "In our tests the cohesive energies of 22 transition metals missed by 0.4 eV per atom on average, and a compound carries its elements' errors in proportion.", "A label such as Ca1 counts that element's sites, in the structure's order.", "Our list of phases has no other structure of this formula, so none was compared.", "The gap of an oxide of Zn, Cd, In or tetravalent Sn in r²SCAN is often half the real one."], "caution": "Some of these results are doubtful; see the notes after them.", "values": {"formation_energy_eV_per_atom": -1.699, "energy_above_hull_meV_per_atom": 114, "cohesive_energy_eV_per_atom": 4.96, "band_gap_eV": 0.66, "gap_is_direct": true, "least_direct_gap_eV": 0.66, "density_g_per_cm3": 5.88, "volume_Å3_per_atom": 12.75, "magnetic_order": "none", "dimensions_of_bonding": 3, "is_polar": true, "nearest_neighbours_Å": {"Rh–O": 2.02, "In–O": 2.06, "Ca–O": 2.16}, "neighbours": {"Ca1": "6 O (3 at 2.26 and 3 at 2.27 Å) [CaO₆ octahedron, angles 79 to 99°]", "Ca2": "4 O (3 at 2.16 and 1 at 2.28 Å) [CaO₄ tetrahedron]", "In": "4 O (3 at 2.06 and 1 at 2.24 Å) [InO₄ tetrahedron]", "Rh": "6 O at 2.02 to 2.15 Å [RhO₆ octahedron, angles 80 to 100°]", "O1": "3 Rh at 2.06 Å and 1 Ca at 2.28 Å", "O2": "3 Rh at 2.15 Å and 1 In at 2.24 Å", "O3": "2 Rh at 2.02 Å and 2 Ca at 2.16 and 2.27 Å", "O4": "1 In at 2.06 Å, 2 Rh at 2.11 Å and 1 Ca at 2.26 Å"}, "shortest_distances_of_other_pairs_Å": {"Ca–Rh": 3.12, "Rh–Rh": 3.13, "Ca–In": 3.62, "In–Rh": 3.64, "Ca–Ca": 3.74}, "lowest_mixture_of_other_formulas": [{"formula": "CaRh2O4", "space_group": "Pnma", "share_of_atoms": 0.75, "formation_energy_eV_per_atom": -1.662, "structure_is_from": "the Materials Project"}, {"formula": "CaIn2O4", "space_group": "Pnma", "share_of_atoms": 0.25, "formation_energy_eV_per_atom": -2.264, "structure_is_by_analogy": true}], "energy_above_that_mixture_meV_per_atom": 114}, "structure": {"cell": {"a": 6.359, "c": 15.287}, "sites": [["Ca", "3a", 0, 0, 0], ["Ca", "3a", 0, 0, 0.3796], ["In", "3a", 0, 0, 0.6161], ["Rh", "9b", 0.1694, 0.8306, 0.833], ["O", "3a", 0, 0, 0.2308], ["O", "3a", 0, 0, 0.7627], ["O", "9b", 0.1519, 0.8481, 0.1], ["O", "9b", 0.1764, 0.8236, 0.571]], "relaxed_in": "r²SCAN", "before_relaxation": {"source": "a calculated one from the Alexandria database", "space_group": "R3m", "cell": {"a": 6.451, "c": 15.453}, "sites": [["Ca", "3a", 0, 0, 0], ["Ca", "3a", 0, 0, 0.3783], ["In", "3a", 0, 0, 0.6117], ["Rh", "9b", 0.1691, 0.8309, 0.8315], ["O", "3a", 0, 0, 0.2293], ["O", "3a", 0, 0, 0.7625], ["O", "9b", 0.1527, 0.8473, 0.099], ["O", "9b", 0.1787, 0.8213, 0.57]]}}, "notes_on_the_results": {"notes": ["With a gap as narrow as this crystal's, r²SCAN can put the wrong valley lowest, as it does in Ge.", "Through its 6 O, Ca1 shares edges with 6 Rh, and corners with 3 Ca (Ca–O–Ca 115°) and 3 In. Through its 4 O, Ca2 shares corners with 3 Ca (Ca–O–Ca 115°) and 9 Rh. Through its 4 O, In shares corners with 3 Ca and 9 Rh. Through its 6 O, Rh shares edges with 2 Ca and 4 Rh, and corners with 3 Ca and 3 In.", "The formation energy is relative to fcc Ca, tetragonal In, fcc Rh and O₂ molecules.", "No moments survive from a start with parallel spins.", "The band gap is direct, at the zone-boundary point k = (0, 0.5, 1). Here k is in the reciprocal axes of the conventional cell."]}, "run_times": {"relaxation_and_ground_state": ["The learned potential PET-MAD, first guess at the structure, which DFT may not use (14 atoms): 26 s on 4 vCPUs (AMD EPYC).", "r²SCAN single point, 2 runs (14 atoms): 15 s (4×4×4 k-mesh, spin-polarised) and 18 s (6×6×6 k-mesh) on 4 vCPUs (AMD EPYC).", "r²SCAN relaxation (14 atoms, 5×5×5 k-mesh, 6 steps): 12 s on 16 vCPUs (AMD EPYC).", "r²SCAN single point with band energies (14 atoms, 5×5×5 k-mesh, bands at 101 k-points): 11 s on 16 vCPUs (AMD EPYC).", "r²SCAN single point with band energies, 2 runs (14 atoms, 5×5×5 k-mesh): 14 s (bands at 18 k-points) and 23 s (bands at 45 k-points) on 4 vCPUs (AMD EPYC).", "Together these used 13 vCPU-minutes."]}}